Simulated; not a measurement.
{"formula": "CaThP2", "space_group": "R-3m", "property": "band gap under pressure", "method": {"name": "r²SCAN+rVV10, from cells of slightly less and more volume with the shape and atoms relaxed, at 0 K", "program": "dft", "known_error": "In our tests of r²SCAN on nine mostly stiff crystals without moments, the gap's dE/d ln V was on average 1.0 eV from the measured one and its dE/dP 7 meV per GPa, though a soft crystal's error per GPa can be many times that."}, "notes": ["The slopes leave out spin–orbit coupling, which can change them."], "caution": "The crystal's structure or ground state is in some doubt; see the notes after the results.", "structure": {"cell": {"a": 4.186, "c": 20.13}, "sites": [["Ca", "3a", 0, 0, 0], ["Th", "3b", 0, 0, 0.5], ["P", "6c", 0, 0, 0.2465]], "relaxed_in": "r²SCAN+rVV10", "starting_structure": "a calculated one from the Alexandria database"}, "values": {"gap_slope_with_pressure_meV_per_GPa": -33.9, "gap_slope_with_log_volume_eV": 2.54, "least_direct_gap_slope_with_log_volume_eV": 2.77, "hydrostatic_bulk_modulus_GPa": 74.9}, "ground_state": {"method": "r²SCAN+rVV10", "program": "dft", "energy_above_hull_meV_per_atom": 0, "band_gap_eV": 0.66, "band_gap_with_spin_orbit_eV": 0.6, "magnetic_order": "none"}, "notes_on_the_results": {"notes": ["With 2% less and more volume (steps of 0.02 in ln V), and the shape and atoms relaxed, the pressure changes by +1.56 and −1.44 GPa, which is a bulk modulus of 74.9 GPa. Each 1% of volume changes a by 0.29% and c by 0.41%.", "The r²SCAN+rVV10 gap changes by −52 meV when squeezed and by +50 meV when stretched, so dE/d ln V is 2.54 eV and dE/dP is −33.9 meV per GPa.", "The least direct gap changes by −57 meV when squeezed and by +54 meV when stretched, so its dE/d ln V is 2.77 eV and its dE/dP is −37.0 meV per GPa.", "The remaining notes are on the crystal's structure and ground state.", "At its size, the gap in r²SCAN+rVV10 is typically 20 to 40% too narrow, by our tests, and can be under half the real one."]}, "run_times": {"this_property": ["r²SCAN+rVV10 relaxation in a fixed cell, 5 runs (4 atoms, 392 k-points): from 9 s (1 step) to 20 s (3 steps) on 4 vCPUs (Intel Xeon), summing to 67 s.", "r²SCAN+rVV10 single point with band energies, 3 runs (4 atoms, 256 k-points, bands at 39 k-points): 8 s each on 4 vCPUs (Intel Xeon), summing to 24 s.", "Together these used 6.1 vCPU-minutes."]}}